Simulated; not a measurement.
{"material": "amorphous SiO₂/largely crystalline HfO₂ with an oxide layer of 50% La and 50% Lu", "family": "dipole layers between amorphous silica and largely crystalline hafnia", "design": {"dopant": "La", "codopant": "Lu", "share": 50}, "added_cations_1e14_per_cm2": {"La": 3.63, "Lu": 3.63}, "method": "Learned potentials made this structure. NEP89 quenched the two films, and PET-MAD relaxed them, and then, with every mass set to 25 u, melted the middle of the stack at 5000 K, held it at 3200 K for 4.5 ps, cooled it to 1400 K in 9 ps and then to 100 K, and relaxed it. r²SCAN in our DFT code at 500 eV (PAW, Γ point, dipole correction) then relaxed it for up to 12 steps, towards 0.12 eV/Å. Atoms tagged 0 stayed where the potentials put them, and those tagged 2 moved as one body. The undoped stacks' and crystalline oxides' values were calculated beforehand in our DFT code, with the same PAW files. A threshold shift is the vacuum step of a blank, which is the same stack with a layer of HfO₂, less this stack's.", "check_against_measurements": {"summary": "This method missed its check against measured shifts twice. At first, against the stack with no layer, only three of La, Al, Y, Mg and Sc had the right sign, where four were asked. The blank was brought in after that, and Ti, Ta, Sr and three lanthanides were tried, the last with Y standing in for them in the melt. Differences between layers were then 0.32 V off (root mean square), where 0.25 was allowed and predicting no change gives 0.44. Against the blank, ten of the 11 shifts were too negative, and two of the three measured as positive weren't reproduced. The most negative shift was about twice the largest reported for it, and for the four new elements with negative measured shifts, differences were no better than predicting none. So the check supports a large change's direction, and not its size. Most measured doses are unknown, and two values are inferred from abstracts. The other elements, and the gap, thickness and energy, are unchecked.", "properties": {"threshold shift": {"bar": "missed, with differences between layers 0.32 V off, where 0.25 was allowed and predicting no change gives 0.44, and two of three measured positive shifts not reproduced", "least_change_taken_as_resolved": "0.75 V"}}}, "limits": "There is no silicon channel, gate metal or fixed charge, and the layer was put at the interface by hand. The potentials have no explicit long-range electrostatics. PET-MAD's energies favour large dipoles more than r²SCAN's do, so it probably exaggerates differences between layers. The slab's free faces can set its gap. The melt's height is fixed by an assumed volume for each oxide, which the added thickness mostly repeats.", "zero_of_the_shifts": "The blank only adds HfO₂ to HfO₂, which should shift nothing, yet its vacuum step lies 0.26 ± 0.05 V from that of the stack with no layer, for an unknown cause. So the zero of these shifts is unsure by about that much, and those from the blank were mostly more negative than the measured ones.", "cells": 128, "threshold_shift_V": {"mean": -0.413, "standard_error": 0.068}, "added_thickness_angstrom": {"mean": 2.692, "standard_error": 0.023}, "slab_gap_r2SCAN_plus_HSE06_opening_eV": {"mean": 4.994, "standard_error": 0.033}, "energy_per_cation_from_crystalline_oxide_eV": {"mean": -0.187, "standard_error": 0.029}, "single_cells_shifts_V": [0.46, 0.15, -0.25, -0.0, -1.71, -1.52, 0.52, -0.2, -0.4, -1.34, 0.27, -1.18, -0.47, -0.3, -0.84, -0.42, -1.35, -0.65, 0.76, 0.33, -2.15, 0.22, -0.24, -0.24, -2.12, -0.22, -0.86, -0.86, 0.21, -1.0, -0.02, 0.41, -0.51, 0.18, 0.82, 0.3, -0.23, 1.41, -1.11, -0.76, 0.1, 0.15, -0.1, 0.12, -0.51, 0.46, -1.59, 0.35, -0.85, -0.05, -0.26, -0.68, 0.19, 0.27, -0.96, -0.9, -0.53, -0.04, 0.6, -0.18, 0.87, -1.75, -0.45, -1.4, -0.16, -0.47, -0.32, -0.81, 0.81, -1.9, -0.98, 0.19, -0.82, -0.94, 0.06, -0.42, -0.15, -1.25, -0.98, 0.32, -0.67, -0.48, -0.49, -2.11, 0.6, -0.65, 0.74, -0.28, -1.05, -0.3, 0.45, -1.71, -0.82, 0.31, 0.88, -0.17, -1.51, -0.08, -0.53, -1.91, -1.79, -0.62, -0.3, 0.92, 1.0, -0.55, -0.47, -0.29, -1.03, -0.67, -0.51, -0.28, -2.18, -0.11, 0.44, 0.53, 0.19, 0.18, -0.53, -0.5, -0.08, -1.75, -0.09, -1.81, -0.82, -1.47, 0.45, -1.02], "report": "Means over 128 cells, each ± its standard error. Of its oxygens, 46% also bind Si and 56% Hf. Its depths have a standard deviation of 2.1 Å.\nLu: effective coordination number 5.2, with Lu–O bonds of 2.20 Å. Of its oxygens, 47% also bind Si and 54% Hf. Its depths have a standard deviation of 2.0 Å.\nAgainst the stack with no layer, Si–O–Si bridges change by −3.0 ± 0.2 a cell, and oxygens on just one Si by +6.2 ± 0.4. Against the blank, whose HfO₂ itself opens about two bridges, they change by −1.0 ± 0.2 and +2.1 ± 0.4.\nThickness added to the stack with no layer: +2.69 ± 0.02 Å. The melt was held 2.78 Å taller, by an assumed 38.2 Å³ for each added cation with its oxygen, so this thickness mostly repeats an input.\nGap of the whole slab: 4.99 ± 0.03 eV, against 5.09 in the blank. It is r²SCAN's mean of 3.93 eV, plus the 1.07 eV that HSE06 adds in 4 of the cells.\nIn r²SCAN the highest filled state lies 92% on O, with 30% in the two unmelted outer layers. In r²SCAN the lowest empty state lies 43% on O, 37% on Hf, 13% on La, with 53% in the two unmelted outer layers. A state's shares are as our DFT code divides it among the atoms, and another division would give other shares.\nEnergy to take in a cation from La₂O₃ (space group 164, relaxed in r²SCAN in VASP) and Lu₂O₃ (space group 206, relaxed in r²SCAN in VASP): −0.19 ± 0.03 eV. It includes what the fast quench leaves in the glass.\nr²SCAN's root mean square force on the melted atoms was 0.19 eV/Å before it relaxed them. The largest force left in a cell has a median of 0.11 eV/Å, and is at most 1.55.", "run_times": ["melt and quench of 2 cells with the learned potential PET-MAD, 64 runs (164 atoms): 2,017 to 5,329 s each on 4 vCPUs (AMD EPYC, Intel Xeon).", "r²SCAN relaxation in our DFT code, 128 runs (164 atoms): 129 to 757 s each on 16 vCPUs (AMD EPYC, Intel Xeon).", "HSE06 single point in our DFT code, 4 runs (164 atoms): 446 to 732 s each on 16 vCPUs (AMD EPYC, Intel Xeon)."]}